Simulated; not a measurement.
{"formula": "CaMgPtSn", "space_group": "Cmc2_1", "property": "band gap", "method": {"name": "HSE06, without phonons or spin–orbit coupling", "program": "dft", "known_error": "In our tests HSE06 closed several narrow gaps, of up to 0.3 eV, and an optical one of 0.75 eV. A zero can also be false where the real crystal has a lower symmetry."}, "structure": {"cell": {"a": 4.422, "b": 10.315, "c": 7.779}, "sites": [["Ca", "4a", 0, 0.0629, 0], ["Mg", "4a", 0, 0.3412, 0.1944], ["Pt", "4a", 0, 0.2212, 0.5044], ["Sn", "4a", 0, 0.3571, 0.8038]], "relaxed_in": "r²SCAN", "starting_structure": "a calculated one from the Open Quantum Materials Database"}, "values": {"band_gap_eV": 0.0, "band_gap_with_spin_orbit_eV": null}, "ground_state": {"method": "r²SCAN", "program": "dft", "energy_above_hull_meV_per_atom": 0, "band_gap_eV": 0.0, "band_gap_with_spin_orbit_eV": 0.0, "magnetic_order": "none"}, "notes_on_the_results": {"notes": ["HSE06 with spin–orbit coupling wasn't run, since so plain a metal would have no gap with it either."]}, "run_times": {"this_property": ["HSE06 single point with band energies (8 atoms, 108 k-points, bands at 9 k-points): 33 s on 16 vCPUs (AMD EPYC)."]}}